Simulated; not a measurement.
{"formula": "Zn2Mo3O8", "space_group": "P6_3mc", "property": "relaxed structure and formation energy", "method": {"name": "r²SCAN+U (U = 2.7 eV on Mo)", "program": "our DFT code", "known_error": "On oxides and halides with a U in our tests, it missed measured formation enthalpies by 0.03 eV per atom and volumes by 1% on average. Its competing phases and elements may have used any of our builds. Put on one zero, their energies agreed within 0.13 meV per atom in nine of ten, but about one magnetic run in fifty ended in another state."}, "notes": ["A learned potential took the relaxation's first steps, and DFT finished it. No distortion of lower symmetry was looked for, except any that an order of spins or orbitals brings, so the crystal may be unstable against one.", "The hull is built from a list of measured and predicted phases of these elements, in the same method. Most of those were relaxed by a learned potential and then loosely by DFT, which in a few left the potential's cell as it was.", "The energies of the metals with a U, and of O₂, F₂ and Cl₂, each have a shift that is fitted to measured formation enthalpies.", "A label such as Zn1 counts that element's sites, in the structure's order.", "The formation energy is relative to hcp Zn, Mo's fitted energy and O₂'s fitted energy.", "In r²SCAN+U, our DFT code puts Mo₂O₃, of which our lists have no measured sample, 0.2 eV per Mo below a mixture of Mo and MoO₂, with the metal at its fitted energy. VASP, whose U acts on other orbitals, puts it 0.1 eV above. So the energy of a reaction in which trivalent Mo changes its valence is unsure by a few tenths of an eV per Mo, which can bear on the energy above the hull.", "In our tests on oxides, the gap in r²SCAN with a U missed measured ones by 0.5 eV on average, and was about as often too wide as too narrow."], "caution": "Some of these results are doubtful; see the notes after them.", "structure": {"cell": {"a": 5.773, "c": 9.91}, "sites": [["Zn", "2b", "1/3", "2/3", 0], ["Zn", "2b", "1/3", "2/3", 0.4318], ["Mo", "6c", 0.1454, 0.8546, 0.6982], ["O", "2a", 0, 0, 0.0554], ["O", "2b", "1/3", "2/3", 0.8039], ["O", "6c", 0.1669, 0.8331, 0.3146], ["O", "6c", 0.4882, 0.5118, 0.5831]], "relaxed_in": "r²SCAN+U (U = 2.7 eV on Mo)", "before_relaxation": {"source": "a measured one from the Crystallography Open Database", "space_group": "P6_3mc", "cell": {"a": 5.784, "c": 9.9}, "sites": [["Zn", "2b", "1/3", "2/3", 0], ["Zn", "2b", "1/3", "2/3", 0.4353], ["Mo", "6c", 0.146, 0.854, 0.6986], ["O", "2a", 0, 0, 0.0567], ["O", "2b", "1/3", "2/3", 0.8034], ["O", "6c", 0.1672, 0.8328, 0.3152], ["O", "6c", 0.4884, 0.5116, 0.5823]]}}, "values": {"formation_energy_eV_per_atom": -1.853, "energy_above_hull_meV_per_atom": 94, "band_gap_eV": 2.4, "gap_is_direct": true, "least_direct_gap_eV": 2.4, "density_g_per_cm3": 6.35, "volume_Å3_per_atom": 11.0, "magnetic_order": "none", "dimensions_of_bonding": 3, "is_polar": true, "nearest_neighbours_Å": {"Zn–O": 1.94, "Mo–O": 1.95}, "neighbours": {"Zn1": "4 O (1 at 1.94 and 3 at 1.97 Å) [ZnO₄ tetrahedron, angles 104 to 115°]", "Zn2": "6 O (3 at 2.03 and 3 at 2.16 Å) [ZnO₆ octahedron, angles 77 to 96°]", "Mo": "6 O at 1.95 to 2.15 Å and 2 Mo at 2.52 Å [MoO₆ octahedron, uneven bonds, angles 79 to 101°]", "O1": "3 Mo at 2.03 Å", "O2": "1 Zn at 1.94 Å and 3 Mo at 2.15 Å", "O3": "2 Mo at 1.95 Å and 1 Zn at 2.03 Å", "O4": "2 Zn at 1.97 and 2.16 Å and 2 Mo at 2.08 Å"}, "shortest_distances_of_other_pairs_Å": {"Zn–Mo": 3.24, "Zn–Zn": 3.4}, "lowest_mixture_of_other_formulas": [{"formula": "MoO2", "space_group": "P4_2/mnm", "share_of_atoms": 0.692, "formation_energy_eV_per_atom": -2.052, "structure_is_from": "the Materials Project"}, {"formula": "ZnO", "space_group": "P6_3mc", "share_of_atoms": 0.308, "formation_energy_eV_per_atom": -1.71, "structure_is_from": "the Materials Project"}], "energy_above_that_mixture_meV_per_atom": 94}, "measured": ["Measured at an unlisted temperature: a = 5.784 Å and c = 9.900 Å (Abe et al., Journal of Solid State Chemistry, 2009; COD 1563740). The relaxed volume is 0.3% smaller. In the measured cell, the relaxed fractional coordinates put every atom within 0.04 Å of its measured place.", "Measured: band gap 1.75 eV (polar hexagonal A2Mo3O8 (kamiokite type), single crystal, optical transmittance).", "Measured: smallest direct gap 1.9 eV (single crystal, photoelectrochemical photocurrent spectrum).", "Measured: volume 10.94 Å³/atom (diffraction).", "Measured: volume 11.00 Å³/atom (18 K, diffraction)."], "notes_on_the_results": {"notes": ["Through its 4 O, Zn1 shares corners with 3 Zn (Zn–O–Zn 111°) and 9 Mo. Through its 6 O, Zn2 shares edges with 3 Mo, and corners with 3 Zn (Zn–O–Zn 111°) and 6 Mo. Through its 6 O, Mo shares edges with 1 Zn and 4 Mo, and corners with 5 Zn.", "Another structure of this formula, one from the Materials Project in space group P-1, lies 2 meV per atom above the crystal, which counts as a tie, and its volume is about 8% larger.", "The relaxed crystal is itself among the listed phases, one from OQMD, and the Materials Project or the COD lists a sample in its space group.", "No moments survive from a start with parallel spins.", "Occupations of the d shells' natural orbitals, out of 1 for each spin, with U = 2.7 eV on Mo: Mo, 0.62, 0.57, 0.35, 0.32, 0.28 in both spins.", "The band gap is direct, at M. The valence bands are as high at a point near k = (0.45, 0.09, 0), to within 0.01 eV. Here k is in the reciprocal axes of the conventional cell.", "A U works against bonds between atoms of Mo or W, and favours moments in their place. In our tests on real crystals that kept such bonds, the U raised the energies above the hull of four oxides of the type A₂Mo₃O₈ by 90 to 125 meV per atom, but those of two other oxides by under 40. There are such bonds in this crystal, whose energy above the hull may therefore be much too high, unless the competing phases have them too."]}, "run_times": {"relaxation_and_ground_state": ["The learned potential PET-MAD, first guess at the structure, which DFT may not use (26 atoms): 13 s on 4 vCPUs (AMD EPYC).", "Our DFT code, r²SCAN+U single point, 2 runs (26 atoms): 25 s (196 k-points) and 31 s (48 k-points, spin-polarised) on 4 vCPUs.", "Our DFT code, r²SCAN+U relaxation (26 atoms, 48 k-points, 6 steps): 14 s on 16 vCPUs (Intel Xeon).", "Our DFT code, r²SCAN+U single point with band energies (26 atoms, 196 k-points, bands at 50 k-points): 15 s on 16 vCPUs (AMD EPYC).", "Our DFT code, r²SCAN+U single point with band energies (26 atoms, 196 k-points, bands at 25 k-points): 52 s on 4 vCPUs (Intel Xeon 6975P-C).", "Together these used 16 vCPU-minutes."]}}